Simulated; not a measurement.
{"series": "Responses to fields and strains: ZrO2 with 2 Ba on cation sites and 2 anion vacancies, in a cell of 32 formula units, as a (001) film", "what_changes": "the strain", "about": "These values are gathered from the members' own records, and the series may have further members that aren't given here. A pair of members is compared in the methods that have both. The methods disagree on it if two put it in opposite orders, each by more than any stated margin, and it's otherwise too close to tell if one is within that margin. Signs are counted likewise. A percentage is null where the mean size is within the margin. Agreement between methods doesn't show that they're right.", "quantities": [{"quantity": "the polar phase's static permittivity normal to the film", "methods_and_checks": ["DFT, for one domain at 0 K, from structures that the learned potential PET-MAD proposed. Each functional has its own relaxations. Against measurements, the static permittivity of stress-free cells in r²SCAN+rVV10 had errors of −31 to +145% (8 values) in HfO2 and its alloys and −11 to +27% (6 values) in ZrO2 and its alloys."], "members": [{"member": "-2%", "r²SCAN+rVV10": 28.4, "r²SCAN": 29.0, "PBEsol": 29.3, "LDA": 28.0}, {"member": "0%", "r²SCAN+rVV10": 29.1, "r²SCAN": 30.5, "PBEsol": 30.3, "LDA": 28.3}, {"member": "2%", "r²SCAN+rVV10": 32.9, "r²SCAN": 45.1, "PBEsol": 37.4, "LDA": 30.3}], "agreement": {"margin": 0.3, "all methods": {"on_each_member's_sign": {"agree": 3, "disagree": 0}, "on_each_pair's_order": {"agree": 2, "disagree": 0, "too_close_to_tell": 1}}, "r²SCAN against r²SCAN+rVV10": {"on_each_member's_sign": {"agree": 3, "disagree": 0}, "on_each_pair's_order": {"agree": 3, "disagree": 0}, "mean_difference": 4.73, "mean_absolute_difference_as_percent_of_the_mean_size": 15.7, "mean_absolute_difference_in_changes_between_members_as_percent_of_their_mean_size": 257.8}, "PBEsol against r²SCAN+rVV10": {"on_each_member's_sign": {"agree": 3, "disagree": 0}, "on_each_pair's_order": {"agree": 3, "disagree": 0}, "mean_difference": 2.2, "mean_absolute_difference_as_percent_of_the_mean_size": 7.3, "mean_absolute_difference_in_changes_between_members_as_percent_of_their_mean_size": 80.0}, "LDA against r²SCAN+rVV10": {"on_each_member's_sign": {"agree": 3, "disagree": 0}, "on_each_pair's_order": {"agree": 2, "disagree": 0, "too_close_to_tell": 1}, "mean_difference": -1.27, "mean_absolute_difference_as_percent_of_the_mean_size": 4.2, "mean_absolute_difference_in_changes_between_members_as_percent_of_their_mean_size": 48.9}}}, {"quantity": "the polar phase's e33, in C/m²", "methods_and_checks": ["DFT, for one domain at 0 K, from structures that the learned potential PET-MAD proposed. Each functional has its own relaxations. Signs are for an axis along the polarisation, as counted from the fluorite structure. This quantity wasn't checked against measurements in HfO2 or ZrO2."], "members": [{"member": "-2%", "r²SCAN": -0.87, "LDA": -1.48}, {"member": "0%", "r²SCAN": -1.55, "PBEsol": -1.67, "LDA": -1.95}, {"member": "2%", "r²SCAN": -2.88, "PBEsol": -2.82, "LDA": -2.44}]}, {"quantity": "the polar phase's d33 with its plane clamped, in pm/V", "methods_and_checks": ["DFT, for one domain at 0 K, from structures that the learned potential PET-MAD proposed. Each functional has its own relaxations. Signs are for an axis along the polarisation, as counted from the fluorite structure. This quantity wasn't checked against measurements in HfO2 or ZrO2."], "members": [{"member": "-2%", "r²SCAN": -2.6, "PBEsol": -3.37, "LDA": -4.37}, {"member": "0%", "r²SCAN": -4.94, "PBEsol": -5.48, "LDA": -6.18}, {"member": "2%", "r²SCAN": -11.73, "PBEsol": -11.39, "LDA": -8.5}]}, {"quantity": "the tetragonal phase's static permittivity normal to the film, with its fourfold axis along the film's normal", "methods_and_checks": ["DFT, for one domain at 0 K, from structures that the learned potential PET-MAD proposed. Each functional has its own relaxations. Against measurements, the static permittivity of stress-free cells in r²SCAN+rVV10 had errors of −31 to +145% (8 values) in HfO2 and its alloys and −11 to +27% (6 values) in ZrO2 and its alloys."], "members": [{"member": "-2%", "note": "In every method the tetragonal cell has distorted with the cell's own period, and only 40 to 62% of the Hf and Zr that could have eight bonds keep them. That can halve its permittivity.", "r²SCAN+rVV10": 25.1, "r²SCAN": 25.9, "PBEsol": 27.3, "LDA": 27.2}, {"member": "0%", "note": "In every method the tetragonal cell has distorted with the cell's own period, and only 31% of the Hf and Zr that could have eight bonds keep them. That can halve its permittivity. The tetragonal phase's ions don't respond linearly to fields of ±1 MV/cm in r²SCAN+rVV10, so its linear values may hold only for much smaller ones.", "r²SCAN": 28.3, "PBEsol": 29.0}]}, {"quantity": "the monoclinic phase's static permittivity normal to the film, with its long axis (when stress-free) along the film's normal and its twofold axis in the film's plane", "methods_and_checks": ["DFT, for one domain at 0 K, from structures that the learned potential PET-MAD proposed. Each functional has its own relaxations. Against measurements, the static permittivity of stress-free cells in r²SCAN+rVV10 had errors of −31 to +145% (8 values) in HfO2 and its alloys and −11 to +27% (6 values) in ZrO2 and its alloys."], "members": [{"member": "-2%", "r²SCAN+rVV10": 17.4, "r²SCAN": 17.6, "PBEsol": 17.7, "LDA": 16.8}, {"member": "0%", "r²SCAN+rVV10": 17.5, "r²SCAN": 18.1, "PBEsol": 18.1, "LDA": 16.9}], "agreement": {"margin": 0.2, "all methods": {"on_each_member's_sign": {"agree": 2, "disagree": 0}, "on_each_pair's_order": {"agree": 0, "disagree": 0, "too_close_to_tell": 1}}, "r²SCAN against r²SCAN+rVV10": {"on_each_member's_sign": {"agree": 2, "disagree": 0}, "on_each_pair's_order": {"agree": 0, "disagree": 0, "too_close_to_tell": 1}, "mean_difference": 0.4, "mean_absolute_difference_as_percent_of_the_mean_size": 2.3, "mean_absolute_difference_in_changes_between_members_as_percent_of_their_mean_size": null}, "PBEsol against r²SCAN+rVV10": {"on_each_member's_sign": {"agree": 2, "disagree": 0}, "on_each_pair's_order": {"agree": 0, "disagree": 0, "too_close_to_tell": 1}, "mean_difference": 0.45, "mean_absolute_difference_as_percent_of_the_mean_size": 2.6, "mean_absolute_difference_in_changes_between_members_as_percent_of_their_mean_size": null}, "LDA against r²SCAN+rVV10": {"on_each_member's_sign": {"agree": 2, "disagree": 0}, "on_each_pair's_order": {"agree": 0, "disagree": 0, "too_close_to_tell": 1}, "mean_difference": -0.6, "mean_absolute_difference_as_percent_of_the_mean_size": 3.4, "mean_absolute_difference_in_changes_between_members_as_percent_of_their_mean_size": null}}}]}